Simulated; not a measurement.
{"formula": "SrMnF4", "space_group": "I4/mcm", "property": "band gap", "method": {"name": "HSE06, without phonons or spin–orbit coupling", "program": "dft"}, "notes": ["Excitations within a partly filled d shell can absorb light far below this gap.", "Coordinates of k are in the reciprocal axes of the conventional cell.", "The remaining notes are on the crystal's structure and ground state.", "r²SCAN+U can choose the wrong magnetic order, or give one to a crystal that really has none."], "caution": "The crystal's structure or ground state is in some doubt; see the notes after the results.", "values": {"band_gap_eV": 5.08, "gap_type": "indirect", "valence_top_at": "zone-boundary point k = (0.5, 0.5, 0)", "conduction_bottom_at": "Γ", "least_direct_gap_eV": 5.18, "least_direct_gap_at": "Γ", "sizes_of_the_largest_moments_within_atomic_spheres_μB": {"Mn": 4.23}}, "structure": {"cell": {"a": 5.599, "c": 11.102}, "sites": [["Sr", "4a", 0, 0, 0.25], ["Mn", "4d", 0, 0.5, 0], ["F", "16l", 0.1991, 0.6991, 0.1212]], "relaxed_in": "r²SCAN+U (U = 1.7 eV on Mn)", "starting_structure": "a calculated one from the Open Quantum Materials Database"}, "ground_state": {"method": "r²SCAN+U", "program": "dft", "energy_above_hull_meV_per_atom": 47, "band_gap_eV": 3.91, "magnetic_order": "antiferromagnetic"}, "notes_on_the_results": {"notes": ["The remaining notes are on the crystal's structure and ground state.", "Another structure of this formula, one from Alexandria in space group I4_1/a, lies 17 meV per atom below the crystal."], "on_the_method": {"known_error": "We have no test on such salts of divalent manganese, and in our tests on ten ionic halides without moments, to which it gave 4 to 6 eV, HSE06 was 1.1 to 2.6 eV narrower than the measured band gap."}}, "run_times": {"this_property": ["HSE06 single point with band energies (12 atoms, 32 k-points, bands at 1 k-point, spin-polarised): 18 s on 16 vCPUs (Intel Xeon)."]}}